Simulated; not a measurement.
{"formula": "Ti6CoGe2", "space_group": "P-62m", "property": "electric field gradients and quadrupole couplings", "method": {"name": "r²SCAN", "program": "dft", "known_error": "In our tests on 74 crystals, none a known magnet or with a U, 83 quadrupole couplings lay typically 10% from the measured ones, but small ones can be far off, and in four salts with nearly degenerate d orbitals Fe's Mössbauer splittings were mostly 1.6 to 3 times too large."}, "notes": ["The gradients are for atoms at rest. Vzz is the tensor's principal value of largest size. A coupling is the size of eQVzz/h, for the isotope's tabulated quadrupole moment Q (Stone, IAEA, INDC(NDS)-0833, 2021). A site's number counts its element's sites in the structure's order.", "The gradients are those of the magnetic state, whose order, uneven filling of the orbitals or slight distortion can give a site a gradient or an asymmetry that the structure's symmetry forbids. Where it makes a site's atoms differ, the largest is given. An NQR line leaves out the hyperfine field of that order, which would split it.", "The remaining notes are on the crystal's structure and ground state.", "r²SCAN puts the magnetic metals Cr, Fe and Co too low in energy beside many of their compounds, so one that has been made can seem unstable, most of all where that element is among its competing phases."], "caution": "Some of these results are doubtful; see the notes after them.", "structure": {"cell": {"a": 7.142, "c": 3.185}, "sites": [["Ti", "3f", 0.4028, 0, 0], ["Ti", "3g", 0.7499, 0, 0.5], ["Co", "1a", 0, 0, 0], ["Ge", "2d", "1/3", "2/3", 0.5]], "relaxed_in": "r²SCAN", "starting_structure": "a guess, made by putting other elements into a known structure and scaling its cell"}, "values": {"sites": {"Ti1": {"Vzz_1e21_V_per_m2": 2.92, "asymmetry": 0.28, "isotope": "49Ti", "quadrupole_coupling_size_MHz": 17.5, "highest_NQR_line_MHz": 3.71}, "Ti2": {"Vzz_1e21_V_per_m2": -1.65, "asymmetry": 0.59, "isotope": "49Ti", "quadrupole_coupling_size_MHz": 9.87, "highest_NQR_line_MHz": 2.04}, "Co": {"Vzz_1e21_V_per_m2": 10.1, "asymmetry": 0.0, "Vzz_axis": "along c", "isotope": "59Co", "quadrupole_coupling_size_MHz": 103, "highest_NQR_line_MHz": 22.1}, "Ge": {"Vzz_1e21_V_per_m2": 10.5, "asymmetry": 0.02, "isotope": "73Ge", "quadrupole_coupling_size_MHz": 49.5, "highest_NQR_line_MHz": 8.25}}}, "ground_state": {"method": "r²SCAN", "program": "dft", "energy_above_hull_meV_per_atom": 23, "magnetic_order": "antiferromagnetic"}, "notes_on_the_results": {"notes": ["By Löwdin's projections, Co's d orbitals hold 7.89 electrons, and dxy + dx²−y² − (dxz + dyz)/2 − dz² is +0.05, with z along the axis of Vzz. These counts move charge from anions to cations, so they compare only between sites with like neighbours, and to about 0.03 electron. A positive imbalance makes Vzz more positive, but uneven p orbitals, which aren't counted, often outweigh it.", "At Ti1, Ti2 and Ge, a coarser mesh of k-points may change the gradient by up to a quarter, or by 0.04 × 10²¹ V/m² where it is small.", "The remaining notes are on the crystal's structure and ground state.", "DFT often gives a metal weak moments that the real one lacks, so this one's may not be real."]}, "run_times": {"this_property": ["r²SCAN single point with electric field gradients, 2 runs (18 atoms, spin-polarised): 1.9 min (320 k-points) and 2.4 min (720 k-points) on 16 vCPUs (AMD EPYC).", "r²SCAN single point (18 atoms, 512 k-points, spin-polarised): 2.5 min on 16 vCPUs (AMD EPYC).", "Together these used 1.8 vCPU-hours."]}}